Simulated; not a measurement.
{"material": "amorphous SiO₂/largely crystalline HfO₂ with an oxide layer of 75% Al and 25% Ga", "family": "dipole layers between amorphous silica and largely crystalline hafnia", "design": {"dopant": "Ga", "codopant": "Al", "share": 75}, "added_cations_1e14_per_cm2": {"Al": 5.44, "Ga": 1.81}, "method": "Learned potentials made this structure. NEP89 quenched the two films, and PET-MAD relaxed them, and then, with every mass set to 25 u, melted the middle of the stack at 5000 K, held it at 3200 K for 4.5 ps, cooled it to 1400 K in 9 ps and then to 100 K, and relaxed it. r²SCAN at 500 eV (PAW, Γ point, dipole correction) then relaxed it for up to 12 steps, towards 0.12 eV/Å. Atoms tagged 0 stayed where the potentials put them, and those tagged 2 moved as one body. The undoped stacks' and crystalline oxides' values were calculated beforehand in the DFT code, with the same PAW files. A threshold shift is the vacuum step of a blank, which is the same stack with a layer of HfO₂, less this stack's.", "check_against_measurements": "This method missed its check: for six elements, differences between mean shifts were 0.32 V off, where 0.25 was allowed and predicting no change gives 0.44. That supports a large change's direction, and not its size. The other quantities are unchecked. Measured with Al alone, in other stacks: +40 mV for each 10¹⁴/cm² (Suarez-Segovia et al., IEEE Electron Device Letters), and +0.12 V for 0.56 nm of its oxide (Zheng et al., IEEE Transactions on Electron Devices, 2022). No measured shift was compared for Ga.", "limits": "There is no silicon channel, gate metal or fixed charge, and the layer was put at the interface by hand. The potentials have no explicit long-range electrostatics. PET-MAD's energies favour large dipoles more than r²SCAN's do, so it probably exaggerates differences between layers. The slab's free faces can set its gap. The melt's height is fixed by an assumed volume for each oxide, which the added thickness mostly repeats.", "note": "This is one small glass. Its step scatters from glass to glass by 0.6 to 1.2 V, depending on the layer, so only the mean of many is a prediction. A state's shares are as the DFT code divides it among the atoms, and another division would give other shares.", "zero_of_the_shifts": "The blank only adds HfO₂ to HfO₂, which should shift nothing, yet its vacuum step lies 0.26 ± 0.05 V from that of the stack with no layer, for an unknown cause. So the zero of these shifts is unsure by about that much, and those from the blank were mostly more negative than the measured ones.", "threshold_shift_of_all_cells_V": {"mean": 0.193, "standard_error": 0.076, "cells": 128, "mean_from_the_stack_with_no_layer": 0.458}, "r2SCAN": {"vacuum_step_hafnia_less_silica_eV": -2.766, "slab_gap_eV": 2.933, "highest_filled_state_shares": {"O": 0.95, "Si": 0.03, "Hf": 0.0, "Al": 0.0, "Ga": 0.02}, "lowest_empty_state_shares": {"O": 0.42, "Si": 0.0, "Hf": 0.58, "Al": 0.0, "Ga": 0.0}, "threshold_shift_V": 1.352, "largest_force_left_eV_per_angstrom": 0.053, "dopants": {"Al": {"effective_coordination_number": 3.87, "oxygen_bond_angstrom": 1.78, "share_of_its_oxygens_on_Si": 0.33, "share_of_its_oxygens_on_Hf": 0.61}, "Ga": {"effective_coordination_number": 3.96, "oxygen_bond_angstrom": 1.857, "share_of_its_oxygens_on_Si": 0.75, "share_of_its_oxygens_on_Hf": 0.38}}, "Si_O_Si_bridges": 41, "oxygens_on_one_Si": 14, "O_O_bonds": 0}, "structure_from_the_learned_potentials": {"cell_angstrom": [10.5, 10.5, 28.0], "elements": "O O O O O Si Si O Si Si Si O Si Si O O O Si O Si Si O O Si Si Si O O O O O Si O O O O O O O O Si O O O Si O O O O O O O O Si O O O Si Si O Si Si Si O Si O Si O O O O O Hf O O O Hf O Hf O O O O O O O Hf O O O Hf Hf O O O O Hf O O O O O O Hf Hf O Hf O Hf O O Hf O O Hf Hf O O Hf O Hf O Hf O Hf O Hf O O Hf O Hf O O Hf O O O O O O O Hf Hf Al O O O Al O O Ga Al O O Ga Al O O O O Al Al O", "tags": "10101100000011110010110100110001001100111010000101011100101101001011011021122222121211221221222121211111111222211122211221121112221212122121121111111111111111111111", "positions_angstrom": [[9.344, 7.294, 10.079], [6.463, 9.793, 5.051], [8.274, 5.748, 12.093], [7.145, 3.904, 5.432], [2.784, 6.576, 12.258], [9.3, 0.771, 8.795], [5.062, 9.721, 5.889], [4.737, 3.018, 5.975], [2.286, 0.317, 5.968], [1.471, 7.931, 7.238], [6.609, 5.971, 8.324], [3.157, 4.156, 7.705], [9.986, 9.195, 12.969], [8.499, 5.986, 10.516], [1.092, 8.149, 8.883], [10.182, 0.308, 13.228], [5.326, 6.929, 7.95], [5.747, 4.28, 6.166], [3.307, 0.868, 17.58], [3.699, 2.698, 7.165], [10.436, 8.508, 10.004], [4.598, 5.014, 11.241], [3.79, 0.089, 5.332], [3.64, 6.163, 13.562], [8.681, 3.822, 6.0], [6.807, 9.943, 8.318], [9.784, 9.937, 9.559], [4.125, 10.394, 10.451], [4.597, 8.189, 5.779], [6.177, 4.528, 7.717], [0.676, 4.201, 8.344], [4.582, 3.82, 12.362], [8.748, 3.639, 7.62], [8.982, 10.395, 5.112], [10.358, 8.256, 14.249], [6.992, 6.013, 9.878], [1.889, 9.407, 6.68], [8.011, 6.479, 7.603], [9.76, 2.143, 9.547], [7.666, 0.756, 8.764], [2.188, 4.186, 9.013], [4.516, 2.015, 8.384], [5.427, 4.334, 17.871], [9.978, 0.842, 7.328], [9.97, 1.032, 5.712], [5.452, 10.163, 7.428], [8.366, 7.775, 5.289], [2.364, 2.884, 9.938], [2.732, 6.909, 6.985], [0.292, 8.751, 11.603], [0.962, 0.732, 5.104], [10.439, 3.024, 16.571], [6.106, 3.628, 13.052], [3.012, 8.113, 15.86], [9.45, 2.54, 5.353], [2.49, 1.681, 6.842], [4.271, 7.662, 10.447], [7.912, 9.303, 5.63], [5.052, 9.103, 10.652], [6.352, 9.13, 9.635], [9.066, 6.73, 6.344], [3.561, 6.254, 10.843], [4.341, 6.862, 6.64], [4.889, 5.607, 5.735], [6.884, 9.388, 13.238], [9.337, 5.275, 5.662], [9.758, 3.644, 8.879], [5.755, 9.043, 12.162], [0.046, 7.358, 6.674], [2.528, 5.617, 9.771], [9.233, 4.629, 10.032], [7.828, 9.237, 7.264], [9.55, 9.485, 21.409], [4.034, 6.088, 19.271], [8.015, 4.221, 17.269], [0.163, 0.735, 21.13], [6.882, 7.734, 22.5], [5.73, 2.485, 22.939], [4.291, 2.483, 21.42], [2.922, 9.476, 22.882], [9.175, 9.281, 19.314], [0.478, 5.985, 22.945], [1.496, 2.997, 18.879], [5.731, 5.988, 22.939], [7.486, 5.212, 14.577], [0.064, 0.755, 17.856], [6.882, 4.235, 22.505], [2.921, 5.979, 22.893], [5.635, 0.047, 16.777], [0.164, 4.233, 21.133], [9.548, 2.485, 21.412], [2.434, 7.662, 18.807], [2.885, 0.733, 20.934], [5.411, 4.233, 21.124], [2.922, 2.475, 22.898], [2.346, 1.877, 15.167], [9.549, 5.985, 21.408], [6.9, 1.982, 18.438], [0.479, 2.482, 22.949], [3.618, 4.485, 13.609], [6.891, 6.04, 19.176], [4.216, 2.432, 19.34], [3.866, 7.761, 17.254], [1.403, 3.596, 15.309], [0.114, 4.514, 18.098], [1.578, 8.137, 16.636], [1.79, 0.908, 18.924], [5.412, 7.731, 21.114], [4.293, 5.981, 21.419], [2.888, 7.721, 20.934], [8.169, 2.488, 22.877], [5.456, 6.55, 17.879], [6.823, 8.472, 14.733], [5.686, 6.003, 16.004], [1.63, 7.73, 22.519], [1.629, 4.23, 22.525], [8.138, 4.235, 20.92], [1.5, 9.396, 19.034], [6.404, 4.003, 16.015], [8.138, 0.739, 20.92], [6.879, 0.735, 22.503], [9.5, 5.876, 19.219], [5.178, 0.73, 18.638], [8.169, 9.485, 22.87], [7.254, 3.941, 19.071], [5.288, 2.408, 15.199], [8.363, 7.489, 18.816], [2.886, 4.222, 20.941], [0.48, 9.482, 22.946], [4.295, 9.481, 21.411], [0.281, 5.494, 16.181], [1.631, 0.731, 22.521], [9.25, 3.001, 19.052], [0.166, 7.735, 21.125], [8.797, 1.968, 17.227], [5.731, 9.485, 22.933], [8.17, 5.989, 22.872], [4.446, 9.547, 19.353], [8.14, 7.733, 20.918], [6.816, 8.113, 17.556], [2.755, 4.189, 16.781], [5.409, 0.735, 21.118], [3.218, 4.171, 18.652], [3.928, 0.893, 15.633], [6.784, 2.057, 13.993], [8.357, 9.055, 12.686], [4.288, 2.371, 11.794], [6.638, 0.353, 13.846], [7.764, 4.401, 13.007], [8.423, 10.41, 16.777], [9.547, 7.99, 17.154], [3.852, 1.718, 10.074], [9.919, 1.992, 13.163], [8.31, 2.662, 12.989], [3.51, 9.466, 15.171], [0.12, 7.278, 15.778], [6.455, 6.68, 14.569], [0.423, 3.27, 13.634], [1.612, 5.807, 18.721], [7.744, 2.434, 15.51], [5.165, 6.639, 13.453], [9.816, 9.672, 17.73], [6.962, 9.46, 16.357], [2.933, 6.815, 14.878]]}, "structure_after_r2SCAN": {"cell_angstrom": [10.5, 10.5, 28.0], "elements": "O O O O O Si Si O Si Si Si O Si Si O O O Si O Si Si O O Si Si Si O O O O O Si O O O O O O O O Si O O O Si O O O O O O O O Si O O O Si Si O Si Si Si O Si O Si O O O O O Hf O O O Hf O Hf O O O O O O O Hf O O O Hf Hf O O O O Hf O O O O O O Hf Hf O Hf O Hf O O Hf O O Hf Hf O O Hf O Hf O Hf O Hf O Hf O O Hf O Hf O O Hf O O O O O O O Hf Hf Al O O O Al O O Ga Al O O Ga Al O O O O Al Al O", "tags": "10101100000011110010110100110001001100111010000101011100101101001011011021122222121211221221222121211111111222211122211221121112221212122121121111111111111111111111", "positions_angstrom": [[9.371, 7.374, 9.92], [6.463, 9.793, 5.051], [8.407, 5.969, 12.013], [7.145, 3.904, 5.432], [2.83, 6.614, 12.145], [9.29, 0.805, 8.784], [5.062, 9.721, 5.889], [4.737, 3.018, 5.975], [2.286, 0.317, 5.968], [1.471, 7.931, 7.238], [6.609, 5.971, 8.324], [3.157, 4.156, 7.705], [10.063, 9.368, 12.744], [8.55, 6.09, 10.416], [1.159, 8.182, 8.857], [10.304, 0.479, 12.909], [5.326, 6.929, 7.95], [5.747, 4.28, 6.166], [3.441, 1.092, 17.215], [3.699, 2.698, 7.165], [10.483, 8.561, 9.912], [4.59, 5.047, 11.039], [3.79, 0.089, 5.332], [3.793, 6.255, 13.383], [8.681, 3.822, 6.0], [6.807, 9.943, 8.318], [9.815, 9.988, 9.534], [4.105, 10.425, 10.403], [4.597, 8.189, 5.779], [6.177, 4.528, 7.717], [0.676, 4.201, 8.344], [4.676, 3.901, 12.197], [8.748, 3.639, 7.62], [8.982, 10.395, 5.112], [10.395, 8.505, 14.071], [7.01, 6.04, 9.872], [1.889, 9.407, 6.68], [8.011, 6.479, 7.603], [9.746, 2.174, 9.565], [7.658, 0.766, 8.77], [2.18, 4.201, 8.996], [4.516, 2.015, 8.384], [5.53, 4.559, 17.582], [9.978, 0.842, 7.328], [9.97, 1.032, 5.712], [5.452, 10.163, 7.428], [8.366, 7.775, 5.289], [2.364, 2.923, 9.955], [2.732, 6.909, 6.985], [0.407, 8.776, 11.478], [0.962, 0.732, 5.104], [10.56, 3.232, 16.239], [6.245, 3.762, 12.778], [3.16, 8.306, 15.563], [9.45, 2.54, 5.353], [2.49, 1.681, 6.842], [4.257, 7.713, 10.348], [7.912, 9.303, 5.63], [5.035, 9.14, 10.581], [6.365, 9.123, 9.62], [9.066, 6.73, 6.344], [3.549, 6.303, 10.706], [4.341, 6.862, 6.64], [4.889, 5.607, 5.735], [6.982, 9.534, 13.012], [9.337, 5.275, 5.662], [9.754, 3.667, 8.872], [5.762, 9.13, 12.076], [0.046, 7.358, 6.674], [2.47, 5.667, 9.695], [9.241, 4.678, 10.015], [7.828, 9.237, 7.264], [9.653, 9.727, 21.071], [4.152, 6.336, 18.949], [8.14, 4.426, 16.952], [0.266, 0.977, 20.792], [6.985, 7.977, 22.162], [5.834, 2.727, 22.601], [4.394, 2.725, 21.082], [3.025, 9.718, 22.544], [9.29, 9.534, 18.992], [0.581, 6.227, 22.607], [1.618, 3.219, 18.548], [5.834, 6.23, 22.601], [7.602, 5.33, 14.349], [0.202, 0.988, 17.526], [6.986, 4.478, 22.167], [3.024, 6.222, 22.555], [5.751, 0.229, 16.444], [0.267, 4.475, 20.795], [9.651, 2.727, 21.074], [2.551, 7.896, 18.471], [2.988, 0.975, 20.596], [5.514, 4.475, 20.786], [3.025, 2.718, 22.56], [2.435, 2.021, 14.855], [9.652, 6.227, 21.07], [6.993, 2.217, 18.098], [0.582, 2.724, 22.611], [3.764, 4.58, 13.474], [7.028, 6.264, 18.849], [4.302, 2.646, 19.003], [4.017, 8.02, 16.959], [1.531, 3.755, 14.962], [0.236, 4.733, 17.763], [1.724, 8.341, 16.328], [1.93, 1.152, 18.574], [5.515, 7.973, 20.776], [4.397, 6.223, 21.081], [2.991, 7.963, 20.596], [8.273, 2.731, 22.539], [5.589, 6.796, 17.573], [6.97, 8.612, 14.482], [5.831, 6.21, 15.725], [1.734, 7.972, 22.181], [1.732, 4.472, 22.187], [8.242, 4.477, 20.582], [1.613, 9.631, 18.683], [6.494, 4.179, 15.734], [8.241, 0.981, 20.582], [6.982, 0.978, 22.165], [9.624, 6.1, 18.893], [5.287, 0.957, 18.278], [8.273, 9.728, 22.532], [7.374, 4.175, 18.741], [5.394, 2.578, 14.907], [8.492, 7.726, 18.496], [2.989, 4.465, 20.603], [0.583, 9.725, 22.608], [4.398, 9.723, 21.073], [0.393, 5.695, 15.876], [1.734, 0.973, 22.183], [9.366, 3.218, 18.742], [0.27, 7.978, 20.787], [8.928, 2.176, 16.914], [5.834, 9.727, 22.595], [8.274, 6.231, 22.534], [4.548, 9.786, 19.022], [8.244, 7.975, 20.58], [6.947, 8.354, 17.269], [2.855, 4.38, 16.452], [5.512, 0.977, 20.78], [3.341, 4.407, 18.307], [4.043, 1.06, 15.262], [6.923, 2.208, 13.727], [8.441, 9.242, 12.41], [4.352, 2.414, 11.752], [6.757, 0.501, 13.62], [7.901, 4.533, 12.786], [8.561, 10.613, 16.466], [9.7, 8.205, 16.886], [3.839, 1.744, 10.055], [10.066, 2.157, 12.773], [8.447, 2.81, 12.73], [3.638, 9.63, 14.817], [0.246, 7.473, 15.515], [6.617, 6.822, 14.273], [0.575, 3.42, 13.276], [1.743, 6.029, 18.376], [7.842, 2.617, 15.236], [5.314, 6.7, 13.178], [9.974, 9.9, 17.421], [7.1, 9.671, 16.047], [3.126, 6.946, 14.686]]}, "run_times": ["melt and quench of 2 cells with the learned potential PET-MAD, 64 runs (164 atoms): 2,020 to 6,448 s each on 4 vCPUs (AMD EPYC, Intel Xeon).", "r²SCAN relaxation, 128 runs (164 atoms): 102 to 666 s each on 16 vCPUs (AMD EPYC, Intel Xeon).", "HSE06 single point, 4 runs (164 atoms): 408 to 1,128 s each on 16 vCPUs (AMD EPYC, Intel Xeon)."]}